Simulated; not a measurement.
{"formula": "(H3O)CF3SO3", "space_group": "P2_1/c", "property": "electric field gradients and quadrupole couplings", "method": {"name": "r²SCAN+rVV10", "program": "dft", "known_error": "In our tests on 74 crystals, 83 quadrupole couplings of various elements lay typically 10% from the measured ones, and within 25% four times in five, though small ones can be far off."}, "notes": ["The gradients are for atoms at rest. Vzz is the tensor's principal value of largest size. A coupling is the size of eQVzz/h, for the isotope's tabulated quadrupole moment Q (Stone, IAEA, INDC(NDS)-0833, 2021). A site's number counts its element's sites in the structure's order.", "Our tests had no ²H. Where water or a CH₃, NH₃ or NH₄ group turns, a measured coupling is an average, and can be far smaller.", "The remaining notes are on the crystal's structure and ground state.", "In a crystal of molecules, the gap in r²SCAN+rVV10 was typically 35 to 45% narrower than by G₀W₀ in our tests."], "structure": {"cell": {"a": 5.704, "b": 9.746, "c": 9.383, "beta": 100.89}, "sites": [["C", "4e", 0.0425, 0.2194, 0.0086], ["H", "4e", 0.3902, 0.5492, 0.2254], ["H", "4e", 0.4865, 0.0684, 0.8547], ["H", "4e", 0.5402, 0.0879, 0.6895], ["S", "4e", 0.2754, 0.733, 0.0159], ["O", "4e", 0.2816, 0.6212, 0.9149], ["O", "4e", 0.3339, 0.6938, 0.1687], ["O", "4e", 0.3946, 0.6405, 0.4869], ["O", "4e", 0.425, 0.0513, 0.7493], ["F", "4e", 0.0654, 0.1167, 0.9183], ["F", "4e", 0.125, 0.1793, 0.1444], ["F", "4e", 0.1689, 0.1735, 0.4773]], "relaxed_in": "r²SCAN+rVV10", "starting_structure": "a measured one from the Crystallography Open Database"}, "values": {"sites": {"C": {"Vzz_1e21_V_per_m2": -3.38, "asymmetry": 0.01}, "H1": {"Vzz_1e21_V_per_m2": 2.23, "asymmetry": 0.18, "isotope": "2H", "quadrupole_coupling_size_MHz": 0.154, "highest_NQR_line_MHz": 0.123}, "H2": {"Vzz_1e21_V_per_m2": 2.75, "asymmetry": 0.15, "isotope": "2H", "quadrupole_coupling_size_MHz": 0.19, "highest_NQR_line_MHz": 0.15}, "H3": {"Vzz_1e21_V_per_m2": 2.49, "asymmetry": 0.15, "isotope": "2H", "quadrupole_coupling_size_MHz": 0.172, "highest_NQR_line_MHz": 0.135}, "S": {"Vzz_1e21_V_per_m2": -0.46, "asymmetry": 0.57, "isotope": "33S", "quadrupole_coupling_size_MHz": 0.773, "highest_NQR_line_MHz": 0.407}, "O1": {"Vzz_1e21_V_per_m2": 12.3, "asymmetry": 0.24, "Vzz_axis": "towards a neighbouring S", "isotope": "17O", "quadrupole_coupling_size_MHz": 7.64, "highest_NQR_line_MHz": 2.27}, "O2": {"Vzz_1e21_V_per_m2": 12.4, "asymmetry": 0.15, "Vzz_axis": "towards a neighbouring S", "isotope": "17O", "quadrupole_coupling_size_MHz": 7.65, "highest_NQR_line_MHz": 2.28}, "O3": {"Vzz_1e21_V_per_m2": 12.1, "asymmetry": 0.07, "Vzz_axis": "towards a neighbouring S", "isotope": "17O", "quadrupole_coupling_size_MHz": 7.49, "highest_NQR_line_MHz": 2.24}, "O4": {"Vzz_1e21_V_per_m2": -14.1, "asymmetry": 0.1, "Vzz_axis": "at 74° to the line to its nearest atom, an H", "isotope": "17O", "quadrupole_coupling_size_MHz": 8.7, "highest_NQR_line_MHz": 2.61}, "F1": {"Vzz_1e21_V_per_m2": 27.5, "asymmetry": 0.03}, "F2": {"Vzz_1e21_V_per_m2": 27.6, "asymmetry": 0.02}, "F3": {"Vzz_1e21_V_per_m2": 27.5, "asymmetry": 0.02}}}, "ground_state": {"method": "r²SCAN+rVV10", "program": "dft", "energy_above_hull_meV_per_atom": 108, "magnetic_order": "none"}, "notes_on_the_results": {"notes": ["By Löwdin's projections, O1's p orbital along the axis of Vzz holds 1.45 electrons, and the two across it 1.77 each on average; O2's p orbital along the axis of Vzz holds 1.44 electrons, and the two across it 1.77 each on average; O4's p orbital along the axis of Vzz holds 1.92 electrons, and the two across it 1.52 each on average. These counts move charge from anions to cations, so they compare only between sites with like neighbours, and to about 0.03 electron. In our tests such counts followed large changes of a gradient, but not always those of about 10%.", "The remaining notes are on the crystal's structure and ground state.", "Its volume ends 10% smaller than in the measured structure from which it began. The calculation leaves out thermal and zero-point expansion."]}, "run_times": {"this_property": ["r²SCAN+rVV10 single point with electric field gradients (48 atoms, 84 k-points): 11 s on 16 vCPUs (AMD EPYC).", "r²SCAN+rVV10 single point (48 atoms, 84 k-points): 66 s on 16 vCPUs (Intel Xeon).", "Together these used 21 vCPU-minutes."]}}